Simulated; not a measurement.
{"formula": "Ba2YSbO6", "space_group": "Fm-3m", "property": "orbital make-up of the electronic states", "method": {"name": "r²SCAN, with Löwdin's projections of the states", "program": "our DFT code", "known_error": "In our tests on 61 crystals, our DFT code and VASP agreed within 0.05 eV on a centre and 1 point on a share nine times in ten, but another choice of orbitals often changes a share by 10 to 60% of itself, and typically moves a centre by 0.1 eV, or by 0.3 for an early metal's d and 0.7 for a metal's p."}, "notes": ["Our DFT code projects the states on free atoms' orbitals, made orthogonal by Löwdin's method, and our own script averages over energy, so counts and shares are approximate.", "A shell's centre is the mean energy of the middle 80% of its filled states, over all its element's atoms, and its marks are the means around their 10% and 90% points. Its count includes its share of the bonds, so a formally empty shell has one too.", "What a shell has below the lowest energy that is counted, as in the 2s bands of N, O and F, is left out, so its count can be short.", "Energies are from the valence-band top, and states are counted down to −12 eV, or −17 for Ba 5p and Sb 5s. A shell may have gaps between its marks, so its centre is a mean and needn't be a level. Weight in a distant band can pull a mark far out, and the centre too.", "The shares of the highest filled and the lowest empty state are means over any states that are degenerate with them. Those within 0.3 eV can differ, since a flatter band nearby can outweigh that state.", "The rest of the states lies in shells that aren't named, such as most elements' outer s, or in no orbital, as between the atoms. At the lowest empty state it is so large that the named shells are a poor description. Most metals' empty p shells aren't projected on, so their neighbours' counts and shares take in part of that weight.", "The empty d shell of Ba is projected on for the shares, and not for the counts.", "The d shells of Ba and Y are wide enough to take in part of the neighbours' states, so their weight in the filled states can be too high.", "These states are calculated without spin–orbit coupling, which would split Ba 5p and Sb 5p.", "The remaining notes are on the crystal's structure and ground state.", "The gap in r²SCAN is typically 20 to 30% too narrow, by our tests."], "structure": {"cell": {"a": 8.434}, "sites": [["Ba", "8c", 0.25, 0.25, 0.25], ["Y", "4a", 0, 0, 0], ["Sb", "4b", 0.5, 0.5, 0.5], ["O", "24e", 0.2639, 0, 0]], "relaxed_in": "r²SCAN", "starting_structure": "a calculated one from the Materials Project"}, "values": {"filled_shells": {"Ba 5p": {"electrons_per_atom": 5.9, "centre_eV": -10.66, "lower_mark_eV": -10.9, "upper_mark_eV": -10.1}, "Y 4d": {"electrons_per_atom": 1.4, "centre_eV": -2.43, "lower_mark_eV": -6.7, "upper_mark_eV": -1.2}, "Sb 5s": {"electrons_per_atom": 0.7, "centre_eV": -7.22, "lower_mark_eV": -7.4, "upper_mark_eV": -7.0}, "Sb 5p": {"electrons_per_atom": 1.1, "centre_eV": -4.01, "lower_mark_eV": -4.4, "upper_mark_eV": -3.4}, "O 2p": {"electrons_per_atom": 5.1, "centre_eV": -1.66, "lower_mark_eV": -4.4, "upper_mark_eV": -0.4}}, "shares_within_0.3_eV_of_the_valence_band_top_percent": {"O 2p": 97, "Ba 5d": 2, "the rest": 1}, "shares_within_0.3_eV_of_the_conduction_band_bottom_percent": {"Sb 5s": 32, "O 2p": 24, "Y 4d": 12, "the rest": 32}, "shares_of_the_highest_filled_state_percent": {"O 2p": 99, "the rest": 1}, "shares_of_the_lowest_empty_state_percent": {"Sb 5s": 24, "O 2p": 21, "the rest": 56}}, "ground_state": {"method": "r²SCAN", "program": "our DFT code", "energy_above_hull_meV_per_atom": 0, "magnetic_order": "none"}, "notes_on_the_results": {"notes": ["The highest energy at which Ba 5p holds most of the states is −10.45 eV, and the next band begins 2.85 eV above that.", "The remaining notes are on the crystal's structure and ground state.", "The crystal's relaxation began in space group Pn-3 with 40 atoms in the primitive cell, and ended within 0.03 Å of the higher symmetry of space group Fm-3m."]}, "run_times": {"this_property": ["Our DFT code, r²SCAN single point with density of states, 2 runs (10 atoms, 5×5×5 k-mesh, 12×12×12 k-mesh for the density of states): 6 s each on 16 vCPUs.", "Of these, the runs added for the analysis of the shells (methods run: r²SCAN) used 96 vCPU-seconds.", "Of these, the runs added for the analysis of the band edges (methods run: r²SCAN) used 96 vCPU-seconds.", "A calculation may also rest on runs that weren't added for it."]}}